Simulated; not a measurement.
{"formula": "MoCr2Si", "space_group": "P4_2/mmc", "property": "relaxed structure and formation energy", "method": {"name": "r²SCAN", "program": "dft", "known_error": "On magnetic metals in our tests, it missed measured formation enthalpies by 0.08 eV per atom and volumes by 2% on average. Its competing phases and elements may have used any of our builds. Put on one zero, their energies agreed within 0.13 meV per atom in nine of ten, but about one magnetic run in fifty ended in another state."}, "notes": ["A learned potential took the relaxation's first steps, and DFT finished it. No distortion of lower symmetry was looked for, except any that an order of spins or orbitals brings, so the crystal may be unstable against one.", "The hull is built from a list of measured and predicted phases of these elements, in the same method. Most of those were relaxed by a learned potential and then loosely by DFT, which in a few left the potential's cell as it was.", "In our tests the cohesive energies of 22 transition metals missed by 0.4 eV per atom on average, and a compound carries its elements' errors in proportion.", "The states at the Fermi level are averaged over about 0.1 eV.", "The formation energy is relative to bcc Mo, antiferromagnetic bcc Cr and diamond Si.", "Our list of phases has no other structure of this formula, so none was compared.", "r²SCAN puts the magnetic metals Cr, Fe and Co too low in energy beside many of their compounds, so one that has been made can seem unstable, most of all where that element is among its competing phases. In our tests, the formation energies of CoSb, Co₂P, Zr₂Co, HfCo₂, FeGe, FeSi and Cr₃Si lay about 0.1 to 0.2 eV per atom above measured ones, but those of Pt's alloys with Cr or Fe (CrPt₃, FePt, FePt₃ and Fe₃Pt) lay about as far below.", "r²SCAN can give a metal moments that are too large, or that the real one lacks, and can choose the wrong order."], "structure": {"cell": {"a": 4.652, "c": 4.817}, "sites": [["Mo", "2e", 0, 0, 0.25], ["Cr", "4k", 0.2562, 0.5, 0.5], ["Si", "2c", 0, 0.5, 0]], "relaxed_in": "r²SCAN", "before_relaxation": {"source": "a calculated one from the Open Quantum Materials Database", "space_group": "P4_2/mmc", "cell": {"a": 4.598, "c": 4.824}, "sites": [["Mo", "2e", 0, 0, 0.25], ["Cr", "4k", 0.26, 0.5, 0.5], ["Si", "2c", 0, 0.5, 0]]}}, "values": {"formation_energy_eV_per_atom": -0.155, "energy_above_hull_meV_per_atom": 82, "cohesive_energy_eV_per_atom": 4.47, "band_gap_eV": 0.0, "states_at_fermi_level_per_eV_per_atom": 0.57, "unenhanced_sommerfeld_coefficient_mJ_per_K2_per_mol_of_atoms": 1.34, "density_g_per_cm3": 7.27, "volume_Å3_per_atom": 13.03, "magnetic_order": "antiferromagnetic", "kind_of_order_is_decided_in_this_method": true, "net_moment_μB_per_formula_unit": 0.0, "dimensions_of_bonding": 3, "is_polar": false, "nearest_neighbours_Å": {"Cr–Cr": 2.27, "Mo–Mo": 2.41, "Cr–Si": 2.59}, "neighbours": {"Mo": "2 Mo at 2.41 Å, 4 Si at 2.62 Å and 8 Cr at 2.88 Å", "Cr": "6 Cr (1 at 2.27, 1 at 2.38 and 4 at 2.89 Å), 4 Si (2 at 2.59 and 2 at 2.69 Å) and 4 Mo at 2.88 Å", "Si": "8 Cr (4 at 2.59 and 4 at 2.69 Å) and 4 Mo at 2.62 Å [icosahedron]"}, "lowest_mixture_of_other_formulas": [{"formula": "Mo4CrSi3", "space_group": "I4/mcm", "share_of_atoms": 0.5, "formation_energy_eV_per_atom": -0.395, "structure_is_by_analogy": true}, {"formula": "Cr3Si", "space_group": "Pm-3n", "share_of_atoms": 0.25, "formation_energy_eV_per_atom": -0.161, "structure_is_from": "the Materials Project"}, {"formula": "Cr", "share_of_atoms": 0.25}], "energy_above_that_mixture_meV_per_atom": 82}, "run_times": {"relaxation_and_ground_state": ["The learned potential PET-OMat, first guess at the structure, which DFT may not use (8 atoms): 6 s on 4 vCPUs (Intel Xeon).", "r²SCAN single point, 20 runs: from 11 s (8 atoms, 5×5×5 k-mesh, spin-polarised) to 79 s (16 atoms, 6×6×6 k-mesh, spin-polarised, light settings) on 4 vCPUs (Intel Xeon), summing to 13 min.", "r²SCAN single point, 5 runs (spin-polarised): from 14 s (16 atoms, 216 k-points, light settings) to 33 s (16 atoms, 432 k-points) on 16 vCPUs (Intel Xeon), summing to 2.0 min.", "r²SCAN relaxation, 2 runs (8 atoms, 360 k-points): 33 s (5 steps) and 33 s (7 steps) on 4 vCPUs (Intel Xeon).", "r²SCAN relaxation, 3 runs (spin-polarised): from 31 s (8 atoms, 360 k-points, 7 steps) to 49 s (16 atoms, 192 k-points, 7 steps) on 16 vCPUs (Intel Xeon), summing to 1.9 min.", "r²SCAN single point with band energies (8 atoms, 864 k-points, bands at 329 k-points, spin-polarised): 48 s on 16 vCPUs (Intel Xeon).", "Together these used 2.2 vCPU-hours."]}}